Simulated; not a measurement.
{"formula": "Mo3Ga", "space_group": "Pm-3n", "property": "surface energy and work function", "of": {"face": "(2 1 1)", "termination": "Mo, with MoGa at 0.50 Å beneath it as cut"}, "method": {"name": "r²SCAN on a slab", "program": "dft", "known_error": "In our r²SCAN tests, work functions were 0.2 eV too low on average and up to 0.7 (37 faces of 16 crystals), and five elements' mean surface energies within 21% of measurement; compounds' are untested."}, "notes": ["The surface stress is rough: in our test on one face of a metal, it went from 0.8 to 1.9 N/m with the mesh and the thickness.", "The cut breaks 33.5 Mo–Mo (2.47 to 3.02 Å) and 26.8 Mo–Ga (2.76 Å) bonds per nm², for the two new faces together.", "The slab is bare and stoichiometric. A learned potential (PET-OMat) chose its cut and starting positions, from which r²SCAN relaxed it. A reconstruction may have been missed, and no other thickness was tried."], "structure": {"cell": {"a": 4.939}, "sites": [["Mo", "6c", 0.25, 0, 0.5], ["Ga", "2a", 0, 0, 0]], "relaxed_in": "r²SCAN", "starting_structure": "a measured one from the Crystallography Open Database", "slab": {"atoms": 48, "thickness_A": 12.1, "surface_cell": {"a": 6.98, "b": 8.55, "gamma": 90.0}}}, "values": {"surface_energy_J_per_m2": 2.89, "work_function_eV": 4.23, "tensile_surface_stress_averaged_over_directions_N_per_m": 2.7, "outer_atoms_move_out_from_slab_middle_A": {"Mo": -0.25}}, "ground_state": {"method": "r²SCAN", "program": "dft", "energy_above_hull_meV_per_atom": 0, "magnetic_order": "none"}, "run_times": {"this_property": ["The learned potential PET-OMat, first guess at the structure, which DFT may not use (8 atoms): 7 s on 4 vCPUs (Intel Xeon).", "The learned potential PET-OMat, screening and relaxations of candidate slabs, 3 runs (at most 112 atoms): from 29 s (1 face) to 86 s (8 faces) on 16 vCPUs (Intel Xeon), summing to 2.8 min.", "r²SCAN relaxation in a fixed cell, 5 runs (cell with vacuum): from 35 s (24 atoms, 48 k-points, 5 steps) to 92 s (48 atoms, 30 k-points, 7 steps) on 16 vCPUs (AMD EPYC), summing to 4.9 min.", "r²SCAN single point, 6 runs: from 17 s (16 atoms, 896 k-points) to 53 s (48 atoms, 56 k-points, cell with vacuum) on 16 vCPUs (AMD EPYC), summing to 3.6 min.", "r²SCAN single point, 3 runs (8 atoms): from 28 s (1,694 k-points) to 1.9 min (1,848 k-points) on 4 vCPUs (AMD EPYC), summing to 3.3 min.", "Together these used 3.2 vCPU-hours.", "These runs were for 5 cuts of its faces together."]}}